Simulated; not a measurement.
{"formula": "Sr4FeSbO8", "space_group": "Cmmm", "property": "dielectric response", "method": {"name": "r²SCAN+U (U = 2.5 eV on Fe) finite displacements for the vibrations and the Born charges, by forces and Berry phases, and HSE06 perturbation theory for the electronic permittivity, at 0 K, in its magnetic order and averaged over that order's domains", "program": "dft", "known_error": "In our tests of this method on magnetic insulators in which HSE06 gave a value, most of them with a U, the electronic permittivity was typically 5% from the measured one (12 crystals, whose mean errors reached 10%), and the static one typically 7% (15, many measured at room temperature, whose mean errors reached 21%)."}, "notes": ["Perturbation theory here doesn't take r²SCAN with spin, so the electronic permittivity is HSE06's, on the same structure.", "The indices and the reflectance, at normal incidence, hold well below the gap and above the vibrations, and the polarisability is by Clausius and Mossotti's relation. A single permittivity is a mean over directions, and the single index and the reflectance follow from the mean electronic permittivity. The principal indices are listed lowest first, and the birefringence is their spread.", "Tensors have x along a and y in the plane of a and b, and a Born tensor is that of the atom at its site's listed position, with a row for each direction of the field. An element's sites are numbered in the structure's order.", "The listed frequencies are harmonic, at Γ and transverse, with each degenerate set given once, and a negative one is imaginary. Stability away from Γ wasn't calculated.", "The values leave out spin–orbit coupling.", "The remaining notes are on the crystal's structure and ground state.", "In our tests on oxides, the gap in r²SCAN with a U missed measured ones by 0.5 eV on average, and was about as often too wide as too narrow.", "r²SCAN+U can choose the wrong magnetic order, or give one to a crystal that really has none."], "caution": "Some of these results are doubtful; see the notes after them.", "values": {"static_permittivity": 21.2, "electronic_permittivity": 3.78, "ionic_permittivity": 17.5, "refractive_index": 1.94, "principal_refractive_indices": [1.934, 1.934, 1.965], "birefringence": 0.031, "reflectance_below_the_gap": 0.103, "electronic_polarisability_Å3_per_formula_unit": 22.7, "static_permittivity_tensor": [[24.9, 0, 0], [0, 12.8, 0], [0, 0, 26.0]], "electronic_permittivity_tensor": [[3.74, 0, 0], [0, 3.86, 0], [0, 0, 3.74]], "born_charges_e": [{"site": "Sr1", "mean": 2.47, "tensor": [[2.38, 0, 0], [0, 2.75, 0], [0, 0, 2.27]]}, {"site": "Sr2", "mean": 2.46, "tensor": [[2.34, 0, 0], [0, 2.6, 0], [0, 0, 2.44]]}, {"site": "Fe", "mean": 3.93, "tensor": [[3.96, 0, 0], [0, 3.79, 0], [0, 0, 4.03]]}, {"site": "Sb", "mean": 4.81, "tensor": [[5.13, 0, 0], [0, 4.28, 0], [0, 0, 5.02]]}, {"site": "O1", "mean": -2.42, "tensor": [[-1.98, 0, 0], [0, -3.3, 0], [0, 0, -1.98]]}, {"site": "O2", "mean": -2.24, "tensor": [[-1.95, 0, 0], [0, -2.84, 0], [0, 0, -1.95]]}, {"site": "O3", "mean": -2.32, "tensor": [[-2.67, 0, -0.77], [0, -1.62, 0], [-0.77, 0, -2.66]]}], "infrared_active_frequencies_cm-1": [89, 95, 140, 141, 148, 192, 204, 225, 239, 244, 254, 285, 288, 345, 374, 384, 452, 565, 678, 680], "permittivity_that_each_adds": [2.63, 3.84, 0.02, 2.31, 1.46, 1.05, 0.0, 0.19, 0.64, 0.01, 0.61, 1.23, 1.07, 1.61, 0.05, 0.03, 0.11, 0.19, 0.2, 0.2], "other_optical_frequencies_cm-1": [-18, 74, 87, 110, 113, 138, 169, 190, 206, 252, 257, 283, 374, 384, 415, 462, 581, 588, 777], "highest_polar_longitudinal_frequency_cm-1": 757}, "structure": {"cell": {"a": 5.604, "b": 12.591, "c": 5.602}, "sites": [["Sr", "4i", 0, 0.3529, 0], ["Sr", "4j", 0, 0.1445, 0.5], ["Fe", "2a", 0, 0, 0], ["Sb", "2c", 0.5, 0, 0.5], ["O", "4i", 0, 0.161, 0], ["O", "4j", 0, 0.3404, 0.5], ["O", "8o", 0.2523, 0, 0.2543]], "relaxed_in": "r²SCAN+U (U = 2.5 eV on Fe)", "starting_structure": "a guess, made by putting other elements into another crystal's structure, and relaxing or resizing it with learned potentials"}, "ground_state": {"method": "r²SCAN+U", "program": "dft", "energy_above_hull_meV_per_atom": 0, "magnetic_order": "antiferromagnetic"}, "notes_on_the_results": {"notes": ["Of the 17.5 that the ions add to the mean permittivity, 3.84 comes from the vibration at 95 cm⁻¹ (kinetic energy 70% Sr and 22% O), 2.63 from that at 89 cm⁻¹ (81% Sr and 13% O) and 2.31 from that at 141 cm⁻¹ (56% Sr and 26% O).", "The lowest optical vibration's kinetic energy is 65% O and 35% Sr, and the highest one's 100% O.", "The lowest frequency is too near zero to tell whether the crystal would distort, since for such a vibration a real one under 27 cm⁻¹ can't be told from an imaginary one.", "By site, the lowest vibration's kinetic energy is 33% Sr2, 27% O1, 21% O3 and 17% O2.", "The structure's symmetry forbids piezoelectricity.", "For comparison, the crystal was relaxed again and calculated wholly in PBEsol, with a U of 3.5 eV on Fe. Its volume there is 1.1% smaller. Its gap on the k-mesh is then 1.91 eV. That gives a mean electronic permittivity of 4.50 and no firm static one, with the lowest vibration at 63i cm⁻¹. That relaxation, and any run in PBEsol with phonons or Berry phases, count in this record's times, but not in its values."]}, "run_times": {"this_property": ["r²SCAN+U finite-difference Γ-point phonons with their ground state (28 atoms, 36 k-points, spin-polarised): 6.2 min on 16 vCPUs (AMD EPYC).", "r²SCAN+U single point with Berry-phase polarisation, 27 runs (28 atoms, 80 k-points, spin-polarised): 17 to 58 s each on 16 vCPUs (AMD EPYC), summing to 20 min.", "HSE06 single point (28 atoms, 12 k-points, spin-polarised): 37 s on 16 vCPUs (AMD EPYC).", "HSE06 DFPT permittivity and Born charges with their ground state (28 atoms, 12 k-points, further k-points of its own for the field's response, spin-polarised): 4.4 min on 32 vCPUs (AMD EPYC).", "PBEsol+U single point (28 atoms, 24 k-points, spin-polarised): 14 s on 4 vCPUs (AMD EPYC).", "PBEsol+U single point (28 atoms, 120 k-points, spin-polarised): 23 s on 16 vCPUs (AMD EPYC).", "PBEsol+U relaxation (28 atoms, 24 k-points, spin-polarised, 5 steps): 16 s on 16 vCPUs (AMD EPYC).", "PBEsol+U single point with band energies, 3 runs (28 atoms, 120 k-points, spin-polarised): from 17 s (bands at 10 k-points) to 42 s (bands at 81 k-points) on 16 vCPUs (AMD EPYC), summing to 88 s.", "PBEsol+U DFPT Γ-point phonons, permittivity and Born charges with their ground state (28 atoms, 36 k-points, further k-points of its own for the field's response, spin-polarised): 3.1 min on 16 vCPUs (AMD EPYC).", "Together these used 11 vCPU-hours."]}}